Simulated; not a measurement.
{"formula": "Rb2SrMnF6", "space_group": "Fm-3m", "property": "refractive index and optical absorption", "method": {"name": "r²SCAN+U by independent particles, moved to HSE06's gap, without excitons, local fields, phonons or spin–orbit coupling", "program": "dft", "known_error": "We have no test on magnets, and in our tests on 54 other crystals with direct gaps over 1.2 eV, it missed the refractive index measured below the gap by 3% on average."}, "notes": ["In a magnet one shift for all transitions is crude, and those within an ion's own shell, which colour many such crystals, are missing.", "The onsets share the error of HSE06's gap. We have no test on such salts of divalent manganese, and in our tests on ten ionic halides without moments, to which it gave 4 to 6 eV, HSE06 was 1.1 to 2.6 eV narrower than the measured band gap.", "The remaining notes are on the crystal's structure and ground state.", "In our tests on five chlorides and bromides, the gap in r²SCAN with a U was up to 1.5 eV too narrow. We have tested no fluoride, whose gap may be several eV too narrow.", "r²SCAN+U can choose the wrong magnetic order, or give one to a crystal that really has none."], "caution": "The crystal's structure or ground state is in some doubt; see the notes after the results.", "values": {"refractive_index_at_long_wavelengths": 1.46, "electronic_permittivity": 2.12, "refractive_index_at_589_nm": 1.46, "abbe_number": 87, "onset_of_direct_absorption_at_1_per_μm_eV": 7.32, "onset_above_band_gap_eV": 2.67, "onset_of_direct_absorption_at_10_per_μm_eV": 8.92, "direct_absorption_at_589_nm_per_μm": 0, "efficiency_of_an_ideal_solar_cell_0.5_μm_thick_by_direct_absorption_percent": 0.0}, "structure": {"cell": {"a": 8.943}, "sites": [["Rb", "8c", 0.25, 0.25, 0.25], ["Sr", "4a", 0, 0, 0], ["Mn", "4b", 0.5, 0.5, 0.5], ["F", "24e", 0.2639, 0, 0]], "relaxed_in": "r²SCAN+U (U = 1.7 eV on Mn)", "starting_structure": "a calculated one from the Alexandria database"}, "ground_state": {"method": "r²SCAN+U", "program": "dft", "energy_above_hull_meV_per_atom": 43, "magnetic_order": "ferromagnetic", "kind_of_order_is_decided_in_this_method": false}, "notes_on_the_results": {"notes": ["Every transition is moved up by 1.01 eV, which makes the least direct gap 4.86 eV, as in HSE06. The band gap in HSE06 is 4.64 eV, and without phonons nothing is absorbed between the two.", "The transition across r²SCAN+U's least direct gap, at Γ, is forbidden or nearly so: its Kane energy 2|p|²/m is under 0.01 eV. No transition at that point up to 3.0 eV higher has a mean Kane energy of 1 eV.", "Direct absorption that is under 1 per μm, but can still matter in a thick piece, begins at the least direct gap of 4.86 eV.", "Up to 12 eV, the mean ε₂, smoothed by 0.1 eV, has a peak of 1.6 at 10.4 eV.", "The remaining notes are on the crystal's structure and ground state.", "The magnetic order is undecided, since the lowest states are too close to rank with confidence.", "The gap depends on the order: in r²SCAN+U and on the same k-points, another state, with opposed spins and no net moment, has a gap that is 0.21 eV wider."]}, "run_times": {"this_property": ["HSE06 single point with band energies (10 atoms, 3×3×3 k-mesh, bands at 4 k-points, spin-polarised): 14 s on 16 vCPUs (Intel Xeon).", "r²SCAN+U single point with independent-particle optics (10 atoms, 6×6×6 k-mesh, 91 bands, k·p interpolation between the k-points, spin-polarised): 51 s on 4 vCPUs (Intel Xeon).", "r²SCAN+U single point with independent-particle optics (10 atoms, 6×6×6 k-mesh, 1 k-point for the optics, 30 empty bands, spin-polarised): 25 s on 4 vCPUs (Intel Xeon).", "Together these used 8.8 vCPU-minutes."]}}